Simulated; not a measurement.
{"formula": "SmCrO4", "space_group": "I4_122", "property": "dielectric response", "method": {"name": "r²SCAN+U (U = 1 eV on Cr) finite displacements for the vibrations and the Born charges, by forces and Berry phases, and HSE06 perturbation theory for the electronic permittivity, at 0 K, in its magnetic order", "program": "our DFT code", "known_error": "In our tests of this method on magnetic insulators in which HSE06 gave a value, most of them with a U, the electronic permittivity was typically 5% from the measured one (12 crystals, whose mean errors reached 10%), and the static one typically 7% (15, many measured at room temperature, whose mean errors reached 21%), but no tested crystal had 4f in the core."}, "notes": ["Perturbation theory here doesn't take r²SCAN with spin, so the electronic permittivity is HSE06's, on the same structure.", "The indices and the reflectance, at normal incidence, hold well below the gap and above the vibrations, and the polarisability is by Clausius and Mossotti's relation. A single permittivity is a mean over directions, and the single index and the reflectance follow from the mean electronic permittivity. The principal indices are listed lowest first, and the birefringence is their spread.", "Tensors have x along a and y in the plane of a and b, and a Born tensor is that of the atom at its site's listed position, with a row for each direction of the field.", "The listed frequencies are harmonic, at Γ and transverse, with each degenerate set given once. Stability away from Γ wasn't calculated.", "The static permittivity is for a cell that keeps its shape, so it leaves out any part from a piezoelectric strain.", "The remaining notes are on the crystal's structure and ground state.", "Sm is calculated as trivalent, with its 4f electrons held in the core, so their moment and levels are left out. Its PAW file is pslibrary's, regenerated with an added f projector that was set by agreement with VASP.", "Sm's empty 4f level may really lie below the conduction band, and narrow the gap.", "r²SCAN+U can choose the wrong magnetic order, or give one to a crystal that really has none.", "With a U, an order of the d orbitals can distort a crystal far more than it really does."], "caution": "Some of these results are doubtful; see the notes after them.", "structure": {"cell": {"a": 7.25, "c": 6.336}, "sites": [["Sm", "4a", 0, 0, 0], ["Cr", "4b", 0, 0, 0.5], ["O", "16g", 0.0052, 0.1799, 0.3291]], "relaxed_in": "r²SCAN+U (U = 1 eV on Cr)", "starting_structure": "a measured one from the Crystallography Open Database"}, "values": {"static_permittivity": 12.3, "electronic_permittivity": 4.02, "ionic_permittivity": 8.3, "refractive_index": 2.0, "principal_refractive_indices": [1.931, 1.931, 2.144], "birefringence": 0.213, "reflectance_below_the_gap": 0.112, "electronic_polarisability_Å3_per_formula_unit": 9.97, "static_permittivity_tensor": [[10.1, 0, 0], [0, 10.1, 0], [0, 0, 16.8]], "electronic_permittivity_tensor": [[3.73, 0, 0], [0, 3.73, 0], [0, 0, 4.6]], "born_charges_e": [{"site": "Sm", "mean": 4.56, "tensor": [[4.23, 0.32, 0], [0.32, 4.23, 0], [0, 0, 5.24]]}, {"site": "Cr", "mean": 3.85, "tensor": [[3.27, -0.68, 0], [-0.68, 3.27, 0], [0, 0, 5.01]]}, {"site": "O", "mean": -2.1, "tensor": [[-0.81, 0.29, -0.1], [0.15, -2.94, 1.18], [0.07, 1.14, -2.56]]}], "infrared_active_frequencies_cm-1": [112, 154, 168, 172, 215, 246, 279, 295, 378, 412, 747, 795, 844], "permittivity_that_each_adds": [0.14, 0.15, 0.04, 2.52, 3.34, 0.01, 0.41, 0.04, 0.03, 0.15, 0.77, 0.53, 0.16], "other_optical_frequencies_cm-1": [83, 128, 252, 252, 317, 373, 437, 438, 785, 809, 888], "highest_polar_longitudinal_frequency_cm-1": 943}, "ground_state": {"method": "r²SCAN+U", "program": "our DFT code", "energy_above_hull_meV_per_atom": 0, "magnetic_order_without_4f_moments": "ferromagnetic"}, "notes_on_the_results": {"notes": ["Of the 8.30 that the ions add to the mean permittivity, 3.34 comes from the vibration at 215 cm⁻¹ (kinetic energy 51% O and 40% Sm), 2.52 from that at 172 cm⁻¹ (37% O, 37% Sm and 26% Cr) and 0.77 from that at 747 cm⁻¹ (74% O and 26% Cr). The lowest vibration that adds 0.1 or more is at 112 cm⁻¹ (64% Sm, 20% Cr and 15% O), and adds 0.14. The polar vibrations' mean frequency, weighted by what each adds and taken over inverse squares, is 212 cm⁻¹.", "The lowest optical vibration's kinetic energy is 99% O, and the highest one's 100% O.", "Where the gap without exact exchange is narrow or closed, as it is here, HSE06's electronic permittivity can be far off.", "For comparison, the crystal was relaxed again and calculated wholly in PBEsol, with a U of 2.8 eV on Cr. Its volume there is 1.2% smaller. Its gap on the k-mesh is then 0.38 eV. That gives a mean electronic permittivity of 6.18 and a static one of 14.8, with the lowest vibration at 80 cm⁻¹. That relaxation, and any run in PBEsol with phonons or Berry phases, count in this record's times, but not in its values.", "The remaining notes are on the crystal's structure and ground state.", "The crystal's structure is within 0.1 Å of space group I4_1/amd.", "The crystal's relaxation began in space group I4_1/amd with 12 atoms in the primitive cell, and didn't keep that symmetry.", "In our tests on oxides of tetravalent or pentavalent Cr, so narrow a gap in r²SCAN with a U was typically a quarter of HSE06's. So it may be several times too narrow, though the only one that we could set against measurement was too wide."]}, "run_times": {"this_property": ["Our DFT code, r²SCAN+U finite-difference Γ-point phonons with their ground state (12 atoms, 6×6×6 k-mesh, spin-polarised): 7.9 min on 16 vCPUs (Intel Xeon).", "Our DFT code, r²SCAN+U single point with Berry-phase polarisation (12 atoms, 6×6×6 k-mesh, spin-polarised): 26 s on 4 vCPUs (AMD EPYC).", "Our DFT code, r²SCAN+U single point with Berry-phase polarisation, 10 runs (12 atoms, 6×6×6 k-mesh, spin-polarised): 17 to 44 s each on 16 vCPUs, summing to 4.7 min.", "Our DFT code, HSE06 single point (12 atoms, 45 k-points, spin-polarised): 1.9 min on 16 vCPUs (AMD EPYC).", "Our DFT code, HSE06 DFPT permittivity and Born charges with their ground state (12 atoms, 45 k-points, spin-polarised): 16 min on 32 vCPUs (AMD EPYC).", "Our DFT code, PBEsol+U single point, 5 runs (12 atoms, spin-polarised): from 6 s (3×3×3 k-mesh, light settings) to 20 s (6×6×6 k-mesh) on 4 vCPUs (AMD EPYC), summing to 59 s.", "Our DFT code, PBEsol+U search for the lowest filling of the orbitals, 2 runs (12 atoms, 3×3×3 k-mesh, spin-polarised, light settings): 9 to 93 s each on 4 vCPUs (AMD EPYC).", "Our DFT code, PBEsol+U relaxation (12 atoms, 5×5×5 k-mesh, spin-polarised, 9 steps): 2.1 min on 4 vCPUs (AMD EPYC).", "Our DFT code, PBEsol+U relaxation (12 atoms, 6×6×6 k-mesh, spin-polarised, 2 steps): 15 s on 16 vCPUs (AMD EPYC).", "Our DFT code, PBEsol+U single point with band energies (12 atoms, 6×6×6 k-mesh, bands at 97 k-points, spin-polarised): 16 s on 16 vCPUs (AMD EPYC).", "Our DFT code, PBEsol+U single point with band energies (12 atoms, 6×6×6 k-mesh, bands at 36 k-points, spin-polarised): 51 s on 4 vCPUs (AMD EPYC).", "Our DFT code, PBEsol+U DFPT Γ-point phonons, permittivity and Born charges with their ground state (12 atoms, 6×6×6 k-mesh, 6×6×6 k-mesh for the field's response in a reduced basis, 10×10×10 k-mesh for the sum of the electric susceptibility, spin-polarised): 5.3 min on 16 vCPUs (AMD EPYC).", "Together these used 14 vCPU-hours."]}}